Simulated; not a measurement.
{"material": "amorphous Al₀.₅Hf₀.₅O₁.₅N₀.₁₇ on GaN", "family": "amorphous insulators on GaN and silicon carbide", "design": {"channel": "GaN", "host": "Al", "guest": "Hf", "share": 0.5, "nitrogen": 0.1}, "what": "one cell of amorphous Al₀.₅Hf₀.₅O₁.₅N₀.₁₇", "formula": "Al21Hf21N7O63", "method": "Quenched from the melt with the learned potential PET-MAD, which also gave the vibrations, and relaxed with its cell in r²SCAN (our DFT code). The gap with vibrations is from one snapshot, so its difference from the gap at rest is noisy. A gap is at Γ. It passes over one filled level for every 20 anions, and up to as many empty ones that are spread over fewer than ten atoms. The optical permittivity is from r²SCAN in VASP.", "check_against_measurements": {"summary": "Barriers for holes were compared with 18 photoemission values from three groups, mostly of simple oxides on GaN. A change of insulator within one group's values was 0.63 eV off, against 1.03 eV for predicting no change, but among the metal oxides alone it was hardly better than predicting no change. Barriers for electrons failed the same check (1.6 eV off, no better than no change), and oxynitrides, the interface's own dipole and the other properties are unchecked.", "properties": {"barrier for holes": {"bar": "missed, with an error in a change of 0.63 eV, where 0.5 was allowed and predicting no change gives 1.03", "least_change_taken_as_resolved": "0.65 eV"}}, "failed": {"barrier for electrons": "an error in a change of 1.63 eV, against a bar of 0.50 and 1.60 for predicting no change"}}, "known_limit": "Against 12 measured cases on GaN and SiC, ten of this method's conduction edges were within about 0.8 eV, as often high as low. MgO's was about 3 eV too low, and that of an oxide of Al and Ti 1.5 eV too high. So a change in the barrier for electrons between insulators was no better than predicting none.", "caveats": ["By our own rule, a cell is partly crystallised if its cations' strongest Bragg peak is over half a perfect crystal's. Glassy ones have 0.15 to 0.4 of it, and some lie between.", "The hybrid's gaps of these glasses can miss those of real films by about 2 eV either way. Silica's is 9.9 eV against a measured 8.9 (Afanas'ev and Stesmans, 2000), and MgO's barriers on GaN are 2.3 eV for holes and 0.1 for electrons, against a measured 1.2 and 2.8 (Supardan and colleagues, 2019)."], "quench_ps": 14.7, "partly_crystallised": false, "density_g_cm3": 6.573, "optical_permittivity_zz": 3.699, "gap_ev": {"r2scan": 4.208, "hse06": 5.229, "dielectric_dependent_pbe0": 6.172, "dielectric_dependent_pbe0_with_vibrations": 5.802}, "cations": {"Al": {"anions_around": 4.333, "median_bond_angstrom": 1.804}, "Hf": {"anions_around": 6.238, "median_bond_angstrom": 2.119}}, "largest_force_left_ev_angstrom": 0.02, "structure_from_learned_potential": {"lattice_angstrom": [[11.109, 0.0, 0.0], [0.0, 11.109, 0.0], [0.0, 0.0, 11.109]], "sites_fractional": [["Al", 0.5968, 0.2913, 0.1618], ["O", 0.1353, 0.6689, 0.8743], ["Hf", 0.0115, 0.5539, 0.9412], ["O", 0.728, 0.0821, 0.6292], ["Hf", 0.0318, 0.3211, 0.3842], ["Al", 0.5627, 0.2504, 0.4264], ["Al", 0.4999, 0.1788, 0.917], ["O", 0.575, 0.7399, 0.982], ["O", 0.4843, 0.6517, 0.6576], ["N", 0.1874, 0.3137, 0.554], ["O", 0.5393, 0.3401, 0.301], ["Hf", 0.2787, 0.1288, 0.4204], ["Hf", 0.5269, 0.0692, 0.5892], ["O", 0.7414, 0.9396, 0.8006], ["O", 0.9849, 0.6071, 0.5622], ["O", 0.44, 0.3931, 0.6811], ["O", 0.3639, 0.9887, 0.5897], ["Hf", 0.2078, 0.2864, 0.0378], ["O", 0.1029, 0.6157, 0.1077], ["Al", 0.4855, 0.4853, 0.336], ["O", 0.2866, 0.8674, 0.1568], ["O", 0.0562, 0.2751, 0.7351], ["Al", 0.1497, 0.176, 0.6527], ["Al", 0.2176, 0.9226, 0.5709], ["O", 0.4102, 0.4628, 0.4711], ["O", 0.7693, 0.8641, 0.008], ["O", 0.5606, 0.3328, 0.8798], ["O", 0.3419, 0.2774, 0.9178], ["O", 0.4296, 0.5528, 0.2128], ["O", 0.2139, 0.0901, 0.7684], ["Hf", 0.8868, 0.8562, 0.2943], ["Hf", 0.9455, 0.2537, 0.8713], ["O", 0.4791, 0.123, 0.7535], ["O", 0.8856, 0.7012, 0.8835], ["O", 0.2383, 0.8345, 0.6955], ["Al", 0.8582, 0.5234, 0.5135], ["Al", 0.809, 0.2561, 0.5713], ["O", 0.8677, 0.7275, 0.1711], ["Hf", 0.1934, 0.7774, 0.0235], ["O", 0.0174, 0.9944, 0.2652], ["N", 0.6201, 0.0996, 0.4022], ["O", 0.9944, 0.1865, 0.0707], ["Hf", 0.8013, 0.9021, 0.6171], ["Al", 0.6977, 0.6462, 0.3321], ["O", 0.5933, 0.8934, 0.5448], ["O", 0.646, 0.6555, 0.1841], ["Al", 0.4188, 0.3946, 0.8384], ["Al", 0.3124, 0.8295, 0.3175], ["Hf", 0.4791, 0.7183, 0.1374], ["Hf", 0.135, 0.6553, 0.4519], ["O", 0.4683, 0.7826, 0.3149], ["Al", 0.0676, 0.0481, 0.1198], ["N", 0.8929, 0.178, 0.4206], ["O", 0.8177, 0.3243, 0.9788], ["Hf", 0.3891, 0.0349, 0.1398], ["Hf", 0.0647, 0.4427, 0.6437], ["Al", 0.6824, 0.4094, 0.9472], ["O", 0.2497, 0.6665, 0.3037], ["Al", 0.7656, 0.1256, 0.3251], ["O", 0.2445, 0.4068, 0.1515], ["O", 0.633, 0.4229, 0.0921], ["O", 0.1528, 0.2059, 0.3192], ["O", 0.3507, 0.5314, 0.8543], ["O", 0.8106, 0.2532, 0.7418], ["N", 0.9283, 0.3777, 0.5385], ["O", 0.9079, 0.9268, 0.4685], ["O", 0.9427, 0.4982, 0.7806], ["O", 0.88, 0.5388, 0.0637], ["N", 0.3754, 0.0071, 0.3231], ["O", 0.0877, 0.4997, 0.3622], ["O", 0.7291, 0.7432, 0.6805], ["O", 0.8257, 0.5586, 0.3618], ["O", 0.4317, 0.0224, 0.9513], ["O", 0.6487, 0.1077, 0.9184], ["Hf", 0.9641, 0.5733, 0.2303], ["O", 0.2179, 0.8255, 0.4491], ["O", 0.7259, 0.794, 0.3765], ["Hf", 0.5625, 0.5004, 0.5901], ["Hf", 0.6039, 0.9218, 0.9372], ["O", 0.6619, 0.3227, 0.5298], ["O", 0.5399, 0.9192, 0.1391], ["O", 0.5959, 0.566, 0.4194], ["Hf", 0.5913, 0.9263, 0.3331], ["O", 0.7439, 0.2257, 0.2002], ["O", 0.9476, 0.8842, 0.7126], ["O", 0.9018, 0.0816, 0.8698], ["O", 0.9493, 0.3781, 0.2279], ["O", 0.7599, 0.9824, 0.2538], ["O", 0.4912, 0.1894, 0.0978], ["O", 0.3234, 0.6575, 0.062], ["Al", 0.5718, 0.7829, 0.6629], ["Al", 0.7507, 0.1066, 0.793], ["O", 0.3067, 0.8258, 0.9004], ["O", 0.7429, 0.5302, 0.6263], ["Hf", 0.345, 0.9732, 0.7896], ["N", 0.1335, 0.0584, 0.5275], ["Al", 0.002, 0.0513, 0.4245], ["O", 0.7105, 0.5511, 0.8805], ["Al", 0.268, 0.5617, 0.1791], ["Al", 0.8038, 0.608, 0.7604], ["Hf", 0.2864, 0.6676, 0.7648], ["Al", 0.3471, 0.3476, 0.5586], ["N", 0.4233, 0.2114, 0.5026], ["O", 0.5143, 0.8755, 0.7775], ["O", 0.2038, 0.5809, 0.6245], ["O", 0.2183, 0.1077, 0.0954], ["Al", 0.8723, 0.2857, 0.1257], ["O", 0.0093, 0.7244, 0.3428], ["O", 0.0506, 0.9158, 0.0194], ["Hf", 0.909, 0.8949, 0.8864], ["Hf", 0.7497, 0.6796, 0.0296], ["O", 0.0761, 0.3797, 0.9518]]}, "structure_after_r2scan": {"lattice_angstrom": [[10.913, 0.1, 0.052], [0.1, 11.182, 0.153], [0.052, 0.153, 11.226]], "sites_fractional": [["Al", 0.5894, 0.2904, 0.1613], ["O", 0.1471, 0.6754, 0.8784], ["Hf", 0.0195, 0.5575, 0.9403], ["O", 0.7418, 0.0893, 0.6282], ["Hf", 0.0353, 0.3166, 0.386], ["Al", 0.5632, 0.25, 0.4254], ["Al", 0.5054, 0.1804, 0.9175], ["O", 0.5794, 0.7408, 0.984], ["O", 0.4839, 0.6501, 0.6593], ["N", 0.1796, 0.3105, 0.5481], ["O", 0.5355, 0.34, 0.3006], ["Hf", 0.2869, 0.1201, 0.4204], ["Hf", 0.5348, 0.0681, 0.5878], ["O", 0.7408, 0.9438, 0.799], ["O", 0.9802, 0.6025, 0.5588], ["O", 0.4286, 0.3927, 0.6784], ["O", 0.3703, 0.9881, 0.5833], ["Hf", 0.2097, 0.2893, 0.0399], ["O", 0.1063, 0.6122, 0.1093], ["Al", 0.4811, 0.484, 0.3347], ["O", 0.2703, 0.872, 0.1704], ["O", 0.054, 0.2721, 0.7347], ["Al", 0.1429, 0.1726, 0.6452], ["Al", 0.2253, 0.9154, 0.5761], ["O", 0.4034, 0.4609, 0.4688], ["O", 0.7725, 0.864, 0.0064], ["O", 0.5631, 0.3329, 0.8717], ["O", 0.3433, 0.2739, 0.9165], ["O", 0.4293, 0.5534, 0.2102], ["O", 0.2159, 0.0919, 0.7576], ["Hf", 0.8844, 0.8558, 0.2902], ["Hf", 0.943, 0.2543, 0.8735], ["O", 0.4913, 0.1195, 0.7514], ["O", 0.8932, 0.7012, 0.8874], ["O", 0.2597, 0.8305, 0.7045], ["Al", 0.8523, 0.5214, 0.5126], ["Al", 0.8067, 0.2507, 0.5731], ["O", 0.8705, 0.7278, 0.1696], ["Hf", 0.1857, 0.7869, 0.0302], ["O", 0.0169, 0.9952, 0.2667], ["N", 0.6237, 0.0986, 0.4058], ["O", 0.9885, 0.1891, 0.071], ["Hf", 0.8041, 0.9029, 0.6198], ["Al", 0.6922, 0.6483, 0.3317], ["O", 0.6061, 0.8933, 0.5647], ["O", 0.6511, 0.6462, 0.1827], ["Al", 0.4163, 0.3918, 0.8352], ["Al", 0.3098, 0.8189, 0.3196], ["Hf", 0.4847, 0.7174, 0.1379], ["Hf", 0.1324, 0.6496, 0.4484], ["O", 0.4704, 0.7813, 0.3126], ["Al", 0.0608, 0.05, 0.1204], ["N", 0.8962, 0.1767, 0.4205], ["O", 0.8166, 0.3306, 0.9798], ["Hf", 0.3797, 0.0297, 0.1326], ["Hf", 0.0581, 0.4361, 0.6411], ["Al", 0.6779, 0.412, 0.9452], ["O", 0.2489, 0.6635, 0.3018], ["Al", 0.7689, 0.1269, 0.3246], ["O", 0.2482, 0.4113, 0.1448], ["O", 0.6184, 0.4199, 0.085], ["O", 0.1627, 0.2053, 0.3188], ["O", 0.3518, 0.5291, 0.8583], ["O", 0.8073, 0.2573, 0.7454], ["N", 0.9224, 0.3746, 0.5378], ["O", 0.9032, 0.9222, 0.4652], ["O", 0.945, 0.5009, 0.7821], ["O", 0.8856, 0.5371, 0.0647], ["N", 0.3885, 0.0082, 0.317], ["O", 0.0878, 0.4965, 0.3632], ["O", 0.7364, 0.7414, 0.691], ["O", 0.8233, 0.561, 0.3626], ["O", 0.4393, 0.0303, 0.9502], ["O", 0.6559, 0.1095, 0.9226], ["Hf", 0.9638, 0.5707, 0.2304], ["O", 0.2243, 0.8161, 0.4578], ["O", 0.7182, 0.7964, 0.3654], ["Hf", 0.5577, 0.4961, 0.5864], ["Hf", 0.6062, 0.9236, 0.9381], ["O", 0.6568, 0.3226, 0.5302], ["O", 0.5396, 0.916, 0.1338], ["O", 0.5901, 0.5644, 0.4177], ["Hf", 0.5863, 0.9345, 0.3198], ["O", 0.742, 0.2313, 0.2025], ["O", 0.9537, 0.8842, 0.7139], ["O", 0.9061, 0.0819, 0.8668], ["O", 0.9509, 0.3773, 0.2294], ["O", 0.7594, 0.9894, 0.2478], ["O", 0.486, 0.1871, 0.1008], ["O", 0.3272, 0.672, 0.0595], ["Al", 0.575, 0.7786, 0.6759], ["Al", 0.7525, 0.1093, 0.7929], ["O", 0.2758, 0.8834, 0.9253], ["O", 0.7368, 0.5313, 0.6271], ["Hf", 0.349, 0.9797, 0.7924], ["N", 0.1337, 0.05, 0.5271], ["Al", 0.0018, 0.0446, 0.4241], ["O", 0.7119, 0.5536, 0.8825], ["Al", 0.268, 0.5659, 0.1716], ["Al", 0.8055, 0.6048, 0.7609], ["Hf", 0.2881, 0.6545, 0.7515], ["Al", 0.3411, 0.3437, 0.5556], ["N", 0.4223, 0.2102, 0.5024], ["O", 0.5104, 0.8649, 0.7899], ["O", 0.2018, 0.5728, 0.6241], ["O", 0.2121, 0.1091, 0.0933], ["Al", 0.8704, 0.293, 0.1265], ["O", 0.0088, 0.7242, 0.3419], ["O", 0.0371, 0.9197, 0.0291], ["Hf", 0.9116, 0.8976, 0.8861], ["Hf", 0.7556, 0.6797, 0.0284], ["O", 0.0797, 0.3796, 0.9473]]}, "run_times": ["r²SCAN and HSE06 on the channel's crystal in our DFT code (4 atoms): 11 s on 16 vCPUs (Intel Xeon).", "melt, quench and vibrations of the glass with PET-MAD, 6 runs (112 atoms): 1,191 to 1,265 s each on 4 vCPUs (Intel Xeon).", "r²SCAN relaxation of the glass in our DFT code, 6 runs (112 atoms): 150 to 450 s each on 16 vCPUs (AMD EPYC).", "levels of the glass in our DFT code, once with HSE06 and twice with dielectric-dependent PBE0, 6 runs (112 atoms): 351 to 1,227 s each on 16 vCPUs (AMD EPYC, Intel Xeon).", "melt and quench of the insulator on the channel with PET-MAD, 10 runs (294 atoms): 989 to 1,937 s each on 16 vCPUs (AMD EPYC, Intel Xeon).", "r²SCAN relaxation of the stack in our DFT code, 10 runs (384 atoms): 434 to 1,218 s each on 16 vCPUs (AMD EPYC, Intel Xeon)."]}